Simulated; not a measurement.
{"material": "amorphous SiO₂/largely crystalline HfO₂ with an oxide layer of 75% Nb and 25% Mo", "family": "dipole layers between amorphous silica and largely crystalline hafnia", "design": {"dopant": "Mo", "codopant": "Nb", "share": 75}, "added_cations_1e14_per_cm2": {"Mo": 1.81, "Nb": 5.44}, "method": "Learned potentials made this structure. NEP89 quenched the two films, and PET-MAD relaxed them, and then, with every mass set to 25 u, melted the middle of the stack at 5000 K, held it at 3200 K for 4.5 ps, cooled it to 1400 K in 9 ps and then to 100 K, and relaxed it. r²SCAN at 500 eV (PAW, Γ point, dipole correction) then relaxed it for up to 12 steps, towards 0.12 eV/Å. Atoms tagged 0 stayed where the potentials put them, and those tagged 2 moved as one body. The undoped stacks' and crystalline oxides' values were calculated beforehand in the DFT code, with the same PAW files. A threshold shift is the vacuum step of a blank, which is the same stack with a layer of HfO₂, less this stack's.", "check_against_measurements": "This method missed its check: for six elements, differences between mean shifts were 0.32 V off, where 0.25 was allowed and predicting no change gives 0.44. That supports a large change's direction, and not its size. The other quantities are unchecked. No measured shift was compared for Mo. No measured shift was compared for Nb.", "limits": "There is no silicon channel, gate metal or fixed charge, and the layer was put at the interface by hand. The potentials have no explicit long-range electrostatics. PET-MAD's energies favour large dipoles more than r²SCAN's do, so it probably exaggerates differences between layers. The slab's free faces can set its gap. The melt's height is fixed by an assumed volume for each oxide, which the added thickness mostly repeats.", "note": "This is one small glass. Its step scatters from glass to glass by 0.6 to 1.2 V, depending on the layer, so only the mean of many is a prediction. A state's shares are as the DFT code divides it among the atoms, and another division would give other shares.", "zero_of_the_shifts": "The blank only adds HfO₂ to HfO₂, which should shift nothing, yet its vacuum step lies 0.26 ± 0.05 V from that of the stack with no layer, for an unknown cause. So the zero of these shifts is unsure by about that much, and those from the blank were mostly more negative than the measured ones. This layer's mean shift is negative from the blank and positive from the stack with no layer, so the calculation doesn't show which way it moves a threshold.", "threshold_shift_of_all_cells_V": {"mean": -0.178, "standard_error": 0.065, "cells": 124, "mean_from_the_stack_with_no_layer": 0.084}, "r2SCAN": {"vacuum_step_hafnia_less_silica_eV": -1.854, "slab_gap_eV": 3.268, "highest_filled_state_shares": {"O": 0.93, "Si": 0.0, "Hf": 0.06, "Nb": 0.01, "Mo": 0.0}, "lowest_empty_state_shares": {"O": 0.34, "Si": 0.02, "Hf": 0.0, "Nb": 0.34, "Mo": 0.31}, "threshold_shift_V": 0.502, "largest_force_left_eV_per_angstrom": 0.081, "dopants": {"Mo": {"effective_coordination_number": 3.67, "oxygen_bond_angstrom": 1.767, "share_of_its_oxygens_on_Si": 0.25, "share_of_its_oxygens_on_Hf": 0.12}, "Nb": {"effective_coordination_number": 4.7, "oxygen_bond_angstrom": 1.924, "share_of_its_oxygens_on_Si": 0.11, "share_of_its_oxygens_on_Hf": 0.59}}, "Si_O_Si_bridges": 45, "oxygens_on_one_Si": 6, "O_O_bonds": 0}, "structure_from_the_learned_potentials": {"cell_angstrom": [10.5, 10.5, 30.0], "elements": "O O O O Si O O Si O Si O Si O O O O O Si Si O O Si Si Si O Si O O O Si O O O Si Si O O O Si O Si O O Si O Si O O Si O O O O O Si O O O O O O Si O Si Si O O O Si O O Si O O Hf O O O O O Hf O Hf Hf O O O Hf Hf O Hf Hf O O Hf Hf O O O O O O O O O Hf O O Hf Hf O O O O O O O Hf O O O Hf Hf Hf O Hf Hf O O O Hf O O O Hf O O O Hf O Hf O Hf O Nb O Nb O O O Nb O O Mo Nb O Nb O O O O O Mo O O O O O Nb O O O O", "tags": "11101010110011101010101001111111010100000111000000000001100111001111000111221212221211212222211111112212122121221211212111211122221221122111212211111111111111111111111111111", "positions_angstrom": [[2.494, 5.725, 11.509], [7.882, 8.114, 9.973], [9.757, 2.291, 12.164], [5.884, 2.443, 5.568], [0.79, 2.112, 11.698], [0.564, 1.267, 5.483], [7.169, 2.076, 12.124], [8.22, 1.629, 8.368], [8.842, 5.814, 8.98], [1.797, 5.513, 10.06], [4.979, 0.571, 7.334], [3.121, 4.092, 7.751], [6.8, 9.863, 11.857], [0.83, 9.511, 9.826], [0.682, 8.512, 12.306], [8.508, 2.124, 5.329], [9.301, 10.033, 11.228], [9.2, 8.319, 5.946], [1.678, 8.392, 9.048], [8.0, 7.351, 5.34], [5.678, 1.093, 9.763], [5.835, 0.018, 8.587], [8.088, 8.961, 11.408], [1.862, 1.843, 8.846], [3.276, 1.653, 5.7], [4.487, 7.806, 9.124], [8.474, 1.974, 9.877], [3.019, 4.915, 9.151], [0.469, 4.574, 10.079], [10.11, 7.309, 12.503], [8.468, 4.237, 11.072], [1.291, 6.907, 9.502], [7.012, 6.582, 7.616], [9.486, 5.231, 10.313], [3.934, 6.487, 6.238], [3.193, 8.689, 9.519], [9.583, 1.3, 7.565], [5.411, 6.386, 5.544], [4.66, 1.943, 6.518], [0.157, 7.94, 5.296], [6.974, 6.236, 6.015], [1.186, 0.561, 12.061], [3.198, 1.761, 9.801], [8.438, 2.636, 11.331], [1.915, 0.639, 7.754], [9.534, 1.0, 5.962], [1.792, 3.168, 7.883], [2.84, 7.321, 5.379], [8.152, 7.243, 8.577], [7.395, 0.229, 8.18], [2.162, 9.77, 5.493], [4.149, 7.168, 7.68], [7.429, 4.682, 5.697], [3.195, 5.057, 6.463], [1.643, 8.293, 5.876], [6.308, 0.705, 14.152], [4.803, 6.672, 10.243], [9.048, 9.944, 5.694], [7.467, 2.858, 7.61], [6.188, 5.538, 12.141], [4.955, 3.514, 10.659], [6.279, 0.779, 12.555], [4.41, 3.12, 7.607], [1.981, 0.748, 6.108], [4.578, 1.903, 10.602], [0.774, 1.995, 10.036], [5.608, 8.966, 8.908], [4.753, 1.203, 12.06], [7.337, 3.072, 6.002], [9.196, 7.953, 7.548], [1.437, 8.235, 7.473], [0.408, 9.817, 11.368], [1.266, 6.358, 17.314], [0.364, 0.442, 20.284], [2.267, 0.43, 24.276], [0.514, 6.828, 24.7], [7.502, 3.191, 21.053], [2.27, 9.676, 22.692], [9.306, 8.08, 19.181], [5.768, 9.684, 22.688], [9.266, 0.431, 24.274], [5.767, 7.156, 22.889], [9.354, 9.602, 20.572], [5.767, 0.433, 24.272], [7.746, 5.645, 20.553], [9.162, 5.577, 15.816], [5.767, 1.906, 22.882], [6.122, 0.232, 16.022], [7.518, 8.27, 23.172], [7.518, 4.388, 24.645], [5.767, 5.683, 24.277], [0.519, 3.016, 23.174], [4.018, 4.387, 24.648], [0.418, 5.705, 20.845], [4.036, 7.596, 19.178], [7.409, 7.182, 19.317], [7.858, 0.325, 20.004], [4.025, 8.555, 21.064], [3.661, 7.772, 17.162], [9.763, 0.46, 14.885], [0.517, 4.386, 24.645], [9.268, 7.152, 22.879], [0.594, 8.451, 21.047], [7.52, 6.83, 24.699], [0.112, 3.07, 17.105], [7.518, 3.02, 23.171], [2.267, 7.149, 22.886], [7.487, 8.535, 21.078], [4.016, 8.268, 23.176], [9.328, 4.367, 20.513], [7.518, 9.638, 24.647], [0.516, 9.635, 24.642], [9.869, 5.33, 18.623], [2.267, 1.899, 22.884], [2.195, 0.833, 18.359], [4.424, 9.696, 15.767], [4.015, 6.829, 24.704], [5.916, 4.492, 20.57], [9.268, 1.902, 22.884], [4.045, 3.636, 20.912], [3.311, 1.034, 20.745], [2.138, 4.486, 20.613], [4.017, 3.019, 23.174], [2.213, 9.938, 20.43], [5.42, 6.22, 19.727], [0.548, 1.974, 18.808], [2.267, 5.679, 24.277], [5.767, 4.434, 22.69], [4.016, 1.579, 24.7], [4.019, 9.637, 24.649], [3.898, 1.995, 19.118], [7.516, 1.58, 24.697], [9.265, 9.679, 22.689], [5.66, 1.209, 19.932], [5.787, 9.825, 20.527], [9.268, 4.429, 22.688], [0.517, 1.577, 24.703], [6.016, 8.564, 18.992], [0.637, 7.04, 19.318], [4.008, 9.752, 19.034], [9.267, 5.682, 24.271], [5.895, 3.359, 18.898], [0.518, 8.265, 23.171], [2.269, 4.428, 22.693], [7.865, 7.35, 15.879], [0.524, 3.149, 20.936], [2.938, 6.22, 16.189], [7.218, 1.407, 17.35], [1.506, 4.7, 15.317], [3.004, 6.457, 14.299], [7.312, 1.977, 19.065], [9.803, 6.532, 11.159], [6.799, 6.879, 14.636], [4.705, 5.148, 11.509], [1.945, 5.048, 13.459], [3.96, 4.977, 16.775], [0.004, 4.886, 16.791], [2.629, 6.196, 19.691], [3.938, 4.537, 13.006], [10.051, 0.34, 17.712], [4.48, 1.08, 17.294], [1.68, 9.942, 16.076], [10.344, 10.012, 16.145], [9.772, 8.322, 15.913], [2.221, 3.281, 18.991], [7.278, 6.564, 17.477], [8.631, 8.034, 12.689], [1.916, 8.595, 18.854], [3.283, 9.94, 17.187], [1.572, 3.301, 12.521], [9.089, 2.752, 19.176], [0.355, 6.159, 13.393], [7.286, 9.183, 16.237]]}, "structure_after_r2SCAN": {"cell_angstrom": [10.5, 10.5, 30.0], "elements": "O O O O Si O O Si O Si O Si O O O O O Si Si O O Si Si Si O Si O O O Si O O O Si Si O O O Si O Si O O Si O Si O O Si O O O O O Si O O O O O O Si O Si Si O O O Si O O Si O O Hf O O O O O Hf O Hf Hf O O O Hf Hf O Hf Hf O O Hf Hf O O O O O O O O O Hf O O Hf Hf O O O O O O O Hf O O O Hf Hf Hf O Hf Hf O O O Hf O O O Hf O O O Hf O Hf O Hf O Nb O Nb O O O Nb O O Mo Nb O Nb O O O O O Mo O O O O O Nb O O O O", "tags": "11101010110011101010101001111111010100000111000000000001100111001111000111221212221211212222211111112212122121221211212111211122221221122111212211111111111111111111111111111", "positions_angstrom": [[2.416, 5.685, 11.491], [7.85, 8.076, 9.97], [9.755, 2.244, 12.156], [5.884, 2.443, 5.568], [0.762, 1.997, 11.648], [0.564, 1.267, 5.483], [7.176, 1.98, 12.17], [8.22, 1.629, 8.368], [8.827, 5.793, 8.96], [1.749, 5.468, 10.031], [4.979, 0.571, 7.334], [3.121, 4.092, 7.751], [6.738, 9.786, 11.822], [0.752, 9.413, 9.85], [0.617, 8.413, 12.346], [8.508, 2.124, 5.329], [9.252, 9.958, 11.283], [9.2, 8.319, 5.946], [1.642, 8.35, 9.049], [8.0, 7.351, 5.34], [5.67, 1.076, 9.769], [5.835, 0.018, 8.587], [8.039, 8.885, 11.419], [1.862, 1.843, 8.846], [3.276, 1.653, 5.7], [4.458, 7.813, 9.124], [8.453, 1.933, 9.889], [3.016, 4.89, 9.167], [0.432, 4.515, 10.052], [10.05, 7.198, 12.508], [8.44, 4.186, 11.071], [1.258, 6.85, 9.449], [7.012, 6.582, 7.616], [9.448, 5.177, 10.288], [3.934, 6.487, 6.238], [3.148, 8.664, 9.534], [9.583, 1.3, 7.565], [5.411, 6.386, 5.544], [4.66, 1.943, 6.518], [0.157, 7.94, 5.296], [6.974, 6.236, 6.015], [1.148, 0.462, 12.041], [3.176, 1.759, 9.818], [8.416, 2.584, 11.348], [1.915, 0.639, 7.754], [9.534, 1.0, 5.962], [1.792, 3.168, 7.883], [2.84, 7.321, 5.379], [8.152, 7.243, 8.577], [7.395, 0.229, 8.18], [2.162, 9.77, 5.493], [4.149, 7.168, 7.68], [7.429, 4.682, 5.697], [3.195, 5.057, 6.463], [1.643, 8.293, 5.876], [6.22, 0.483, 14.126], [4.769, 6.668, 10.224], [9.048, 9.944, 5.694], [7.467, 2.858, 7.61], [6.189, 5.46, 12.031], [4.98, 3.481, 10.588], [6.238, 0.696, 12.537], [4.41, 3.12, 7.607], [1.981, 0.748, 6.108], [4.57, 1.889, 10.595], [0.736, 1.918, 9.999], [5.576, 8.974, 8.919], [4.73, 1.182, 12.052], [7.337, 3.072, 6.002], [9.196, 7.953, 7.548], [1.437, 8.235, 7.473], [0.352, 9.709, 11.394], [1.113, 5.772, 17.253], [0.223, -0.262, 20.104], [2.134, -0.289, 24.153], [0.382, 6.11, 24.578], [7.376, 2.482, 20.923], [2.138, 8.958, 22.569], [9.177, 7.41, 19.055], [5.635, 8.965, 22.566], [9.134, -0.288, 24.151], [5.635, 6.438, 22.766], [9.224, 8.908, 20.451], [5.634, -0.285, 24.15], [7.62, 4.931, 20.4], [9.056, 4.985, 15.693], [5.634, 1.188, 22.76], [6.0, -0.314, 15.873], [7.386, 7.552, 23.049], [7.385, 3.67, 24.523], [5.634, 4.964, 24.154], [0.386, 2.298, 23.051], [3.886, 3.669, 24.526], [0.293, 4.999, 20.746], [3.905, 6.929, 19.09], [7.278, 6.49, 19.183], [7.717, -0.38, 19.894], [3.912, 7.861, 20.947], [3.559, 7.231, 17.085], [9.755, -0.105, 14.689], [0.385, 3.668, 24.523], [9.135, 6.433, 22.757], [0.444, 7.758, 20.948], [7.388, 6.112, 24.576], [0.045, 2.464, 16.947], [7.386, 2.302, 23.049], [2.135, 6.43, 22.763], [7.358, 7.82, 20.955], [3.884, 7.55, 23.053], [9.215, 3.675, 20.374], [7.385, 8.92, 24.524], [0.383, 8.917, 24.52], [9.744, 4.66, 18.503], [2.135, 1.181, 22.762], [2.088, 0.182, 18.191], [4.309, 9.133, 15.591], [3.883, 6.11, 24.581], [5.79, 3.807, 20.447], [9.136, 1.184, 22.762], [3.922, 2.935, 20.795], [3.14, 0.371, 20.625], [2.02, 3.791, 20.492], [3.884, 2.301, 23.051], [2.07, 9.26, 20.333], [5.3, 5.531, 19.599], [0.434, 1.312, 18.634], [2.134, 4.961, 24.155], [5.634, 3.716, 22.568], [3.884, 0.861, 24.577], [3.886, 8.919, 24.526], [3.781, 1.325, 19.021], [7.384, 0.862, 24.575], [9.132, 8.961, 22.566], [5.532, 0.524, 19.843], [5.673, 9.137, 20.41], [9.136, 3.71, 22.565], [0.385, 0.859, 24.581], [5.88, 7.88, 18.879], [0.505, 6.359, 19.238], [3.882, 9.117, 18.934], [9.134, 4.964, 24.149], [5.77, 2.673, 18.786], [0.386, 7.547, 23.048], [2.137, 3.71, 22.57], [7.747, 6.763, 15.718], [0.4, 2.448, 20.814], [2.791, 5.694, 16.157], [7.122, 0.724, 17.268], [1.398, 4.321, 15.16], [2.944, 6.162, 14.314], [7.189, 1.294, 18.981], [9.784, 6.482, 11.126], [6.716, 6.231, 14.478], [4.688, 5.11, 11.433], [1.89, 4.891, 13.341], [3.828, 4.46, 16.737], [-0.101, 4.285, 16.645], [2.511, 5.508, 19.597], [3.923, 4.435, 12.898], [9.944, -0.276, 17.511], [4.409, 0.448, 17.206], [1.597, 9.263, 15.935], [10.27, 9.406, 15.95], [9.645, 7.745, 15.691], [2.101, 2.614, 18.863], [7.16, 5.975, 17.314], [8.556, 7.911, 12.684], [1.802, 7.901, 18.807], [3.206, 9.328, 17.054], [1.617, 3.156, 12.413], [8.979, 2.066, 19.038], [0.293, 6.014, 13.364], [7.128, 8.599, 15.995]]}, "run_times": ["melt and quench of 2 cells with the learned potential PET-MAD, 64 runs (173 atoms): 2,499 to 8,274 s each on 4 vCPUs (AMD EPYC, Intel Xeon).", "r²SCAN relaxation, 127 runs (173 atoms): 129 to 1,338 s each on 16 vCPUs (AMD EPYC, Intel Xeon).", "HSE06 single point, 4 runs (173 atoms): 445 to 1,099 s each on 16 vCPUs (AMD EPYC, Intel Xeon)."]}